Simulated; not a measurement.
{"formula": "Li2SO4·H2O", "space_group": "P2_1", "property": "the gap and the moments in HISS, a hybrid with two range separations", "method": {"name": "a middle-range hybrid, starting from the crystal as relaxed in r²SCAN", "program": "dft", "run_in": "HISS", "in_general": "HISS has exact exchange only at middle range (Lucero et al., 2012). Spin–orbit coupling and zero-point motion are left out. Allowing for those, in our tests it usually beat HSE06 in main-group semiconductors above 1.5 eV (tetrahedral ones mostly within 0.3), copper and silver halides, and wide-gap ionic crystals, though there it stays too narrow. Narrower gaps were too wide, and transition-metal oxides' by up to 3 eV. The DFT code gives the levels and the moments, and our own scripts find the band edges among them.", "caveats": ["The authors of HISS fitted its three parameters partly to the band gaps of a small set of solids, and this crystal may have been among them."]}, "notes": ["The DFT code calculated the crystal as relaxed in r²SCAN, with no atom moved, in HISS, which has exact exchange only at middle range, on PBE: at most 36%, where two electrons are 0.8 Å apart, and none where they meet or are far apart."], "values": {"band_gap_by_HISS_in_eV": 8.76, "excess_of_the_least_direct_gap_over_the_band_gap_by_HISS_in_eV": 0}, "structure": {"cell": {"a": 5.457, "b": 4.82, "c": 8.134, "beta": 107.05}, "sites": [["Li", "2a", 0.0593, 0, 0.3953], ["Li", "2a", 0.1959, 0.5099, 0.0068], ["H", "2a", 0.4719, 0.8927, 0.3149], ["H", "2a", 0.4931, 0.6348, 0.5485], ["S", "2a", 0.209, 0.0122, 0.7919], ["O", "2a", 0.0645, 0.124, 0.621], ["O", "2a", 0.1028, 0.1331, 0.9244], ["O", "2a", 0.1764, 0.7065, 0.79], ["O", "2a", 0.4138, 0.9645, 0.4088], ["O", "2a", 0.4811, 0.0869, 0.8287]], "relaxed_in": "r²SCAN", "starting_structure": "a measured one from the Crystallography Open Database"}, "notes_on_the_results": {"notes": ["Band gap (HISS): 8.76 eV, direct, at Γ. r²SCAN's own gap is 6.48 eV, and direct."]}, "run_times": {"this_calculation": ["HISS single point with band energies (20 atoms, 24 k-points, bands at 4 k-points): 44 s on 16 vCPUs (Intel Xeon)."]}}